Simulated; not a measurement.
{"property": "how strain changes a hop's barrier", "host": "rock-salt MgO", "formula": "MgO", "defect": "an interstitial Ge", "symbol": "Ge_i", "method": "Plane-wave PAW DFT, in a supercell of 160 sites with one k-point away from Γ, Gaussian smearing of 0.01 eV and no symmetry, at 0 K and without vibrations, dispersion or spin–orbit coupling. The starts are the lowest form and the highest saddle of the lowest path for long-range travel that a search with elastic bands had found in r²SCAN, without strain and with an older build. r²SCAN relaxed the atoms to 0.005 eV/Å without strain, and to 0.01 at each strain of the series. The saddle, to twice those forces, came from a minimum-mode search that tested its curvature and order once but not its ends, and was mostly followed by relaxations across that mode and our own Newton steps along it. HSE06 and PBEsol each moved the atoms again, without strain. Each method has its own lattice and elastic constants, and its cutoff's middle is 570 eV in r²SCAN, 510 eV in HSE06 and 510 eV in PBEsol. Each relaxed cell was searched for lower electronic states. A strained one starts from the unstrained structure and magnetic order, so another form may come lower under strain. Dipoles come from the stress less the perfect supercell's, averaged over the defect's own symmetry.", "known_error": "This kind missed its check against measurements. The main methods missed five measured migration volumes, all small, by 93% of their mean size on average. Only one was in a host with a gap, germanium, where r²SCAN has the right sign but over twice the size. No saddle's anisotropy was checked. A migration volume can depend on the supercell's size, mostly in oxides and Ge. In r²SCAN a larger supercell changed 13 of 77 migration volumes by over 10% and 0.5 Å³, with a median of 19% among those. Ten of them were among the 32 in oxides, and two among the five in Ge.", "definitions": "Strain and stress are positive in tension. The conventional cell's a lies along x and its b in the plane of x and y, and tensors are listed as xx, yy, zz, yz, xz and xy. The elastic dipole is minus the formation energy's slope in the strain, with the atoms' chemical potentials fixed. The relaxation volume is that energy's slope in the pressure, where 1 Å³ is 6.24 meV/GPa. It's the crystal's change of volume at a fixed number of sites. An atom's listed neighbours are only its nearest, and may leave out bonds that are over about a tenth longer. The barrier is the saddle's energy over the lowest form's, which needn't lie beside it, and leaves out the defect's formation. The migration dipole is the saddle's less the mean over the lowest form's orientations, and a positive migration volume means that pressure raises the barrier. Under biaxial strain the crystal is a film on the named plane with a free face, and under uniaxial stress a bar along the named direction with free sides, both by linear elasticity. Slopes are for the printed orientation under each equivalent plane or direction. The series takes at each sign the one that lowers the energy most, as if the defect could turn, and does so for the form and the saddle separately, so it gives the easiest copy of this hop, which needn't be enough for long-range travel. The barrier's slopes hold only while a strain splits the lowest form's orientations by less than kT.", "notes": ["This charge needn't be the stable one at a given Fermi level.", "Without strain, one such path runs only within one plane, or any equivalent one, and the search found none as low that spreads further."], "host_crystal": {"space_group": "Fm-3m", "a_b_c_Å": {"r²SCAN": [4.204, 4.204, 4.204], "HSE06": [4.202, 4.202, 4.202], "PBEsol": [4.215, 4.215, 4.215]}, "volume_per_atom_Å3": {"r²SCAN": 9.29, "HSE06": 9.27, "PBEsol": 9.36}, "bulk_modulus_GPa": {"r²SCAN": 167, "HSE06": 167, "PBEsol": 157}, "elastic_constants_in_r²SCAN_GPa": {"C11": 310, "C12": 95, "C44": 157}, "band_gap_eV": {"r²SCAN": 5.69, "HSE06": 6.55, "PBEsol": 4.62}, "gap_under_pressure_meV_per_GPa": {"r²SCAN": 61.2, "HSE06": 64.5, "PBEsol": 61.0}}, "lowest_form": {"charge": 0, "net_spin_μB": 0, "structure_in_r²SCAN": {"point_group_within_0.1_Å": "3m", "in_words": "One Ge lies between the sites, with 3 O at 2.08 Å, 1 Mg at 2.22 Å and 3 Mg at 2.40 to 2.41 Å. One Mg lies between the sites, with 3 O at 1.87 to 1.88 Å, 1 Ge at 2.22 Å and 3 Mg at 2.39 Å. A site of Mg, which in the perfect crystal has 6 neighbours at a mean 2.10 Å, is empty, with 6 O at 2.33 to 2.40 Å from its middle. The host's other largest moves are O by 0.36 Å, O by 0.35 Å, O by 0.35 Å and O by 0.33 Å.", "nearest_atoms_Å": ["Mg 0.65 0.66 0.66", "Ge -0.62 -0.62 -0.62", "O 0.02 2.30 0.02", "O 0.01 0.02 2.30", "O 2.30 0.02 0.03", "O 0.12 0.13 -2.41", "O -2.42 0.12 0.10", "O 0.12 -2.42 0.12", "Mg 2.25 -0.11 2.26", "Mg 2.25 2.26 -0.11", "Mg -0.12 2.26 2.26", "Mg -0.09 -2.29 -2.28", "Mg -2.28 -0.09 -2.27", "Mg -2.29 -2.28 -0.10", "O -2.33 -2.33 -2.32"]}, "Bader_charges_and_volumes_in_r²SCAN": "Ge -0.21 e and 16.5 Å³; Mg +1.65 e and 4.2 Å³; the perfect host's Mg +1.74 e and 4.4 Å³; the perfect host's O -1.74 e and 14.1 Å³", "elastic_dipole_eV": {"r²SCAN": [38.5, 38.5, 38.5, 5.1, 5.1, 5.1], "HSE06": [38.5, 38.5, 38.5, 5.0, 5.0, 5.0], "PBEsol": [36.4, 36.4, 36.4, 4.8, 4.8, 4.8]}, "relaxation_volume_Å3": {"r²SCAN": 37.0, "HSE06": 37.0, "PBEsol": 37.1}}, "saddle": {"charge": 0, "net_spin_μB": 0, "structure_in_r²SCAN": {"point_group_within_0.1_Å": "2/m", "in_words": "One Ge lies between the sites, with 2 O at 2.00 Å, 2 Mg at 2.22 Å and 4 Mg at 2.62 Å. The host's other largest moves are Mg by 0.80 Å, Mg by 0.80 Å, O by 0.51 Å and O by 0.51 Å.", "nearest_atoms_Å": ["Ge 0.00 0.00 0.00", "O 0.00 1.42 1.41", "O 0.00 -1.42 -1.41", "Mg 0.40 1.55 -1.54", "Mg -0.40 -1.55 1.54", "Mg -2.11 -1.13 -1.07", "Mg -2.11 1.07 1.12", "Mg 2.11 1.13 1.07", "Mg 2.11 -1.07 -1.12"]}, "Bader_charges_and_volumes_in_r²SCAN": "Ge -0.23 e and 16.6 Å³", "elastic_dipole_eV": {"r²SCAN": [30.7, 44.7, 44.7, -3.0, -9.1, 9.1], "HSE06": [31.2, 44.4, 44.4, -2.9, -9.1, 9.1], "PBEsol": [28.4, 42.3, 42.3, -3.0, -8.2, 8.2]}, "relaxation_volume_Å3": {"r²SCAN": 38.5, "HSE06": 38.4, "PBEsol": 38.4}}, "hop": {"largest_moves_between_its_ends": "Ge by (-1.2, 0.9, -0.9) Å, Mg by (0.6, 0.5, -0.5) Å and Mg by (0.6, 0.5, -0.5) Å", "barrier_eV": {"r²SCAN": 0.39, "HSE06": 0.37, "PBEsol": 0.35}, "migration_dipole_eV": {"r²SCAN": [-7.7, 6.2, 6.2, -3.0, -9.1, 9.1], "HSE06": [-7.3, 6.0, 6.0, -2.9, -9.1, 9.1], "PBEsol": [-8.0, 5.9, 5.9, -3.0, -8.2, 8.2]}, "migration_volume_Å3": {"r²SCAN": 1.5, "HSE06": 1.5, "PBEsol": 1.3}, "slopes_of_the_barrier": {"meV_per_%_of_biaxial_strain": {"(0 0 1), (0 1 0)": {"r²SCAN": 53, "HSE06": 51, "PBEsol": 58}, "(1 0 0)": {"r²SCAN": -172, "HSE06": -166, "PBEsol": -168}}, "meV_per_%_of_strain_under_uniaxial_stress": {"[1 1 0], [1 0 -1]": {"r²SCAN": -70, "HSE06": -71, "PBEsol": -60}, "[1 -1 0], [1 0 1]": {"r²SCAN": 120, "HSE06": 119, "PBEsol": 115}, "[0 1 1]": {"r²SCAN": -50, "HSE06": -49, "PBEsol": -47}, "[0 1 -1]": {"r²SCAN": -113, "HSE06": -109, "PBEsol": -110}}}, "classical_rates_with_an_assumed_prefactor_of_1e13_per_s": {"at_400_°C": {"log10_of_hops_per_s": {"r²SCAN": 10.1, "HSE06": 10.2, "PBEsol": 10.3}, "factor_at_1_GPa_of_pressure": {"r²SCAN": 0.85, "HSE06": 0.85, "PBEsol": 0.87}, "range_of_the_methods_in_decades": 0.3}}}, "agreement_of_the_methods": "Each of the defect's volumes and slopes has 3 methods. Of the 9 that aren't close to zero, they agree on every sign, and their range is a median 5% of the largest size.", "series_in_r²SCAN": {"hydrostatic_pressure": {"volume_change_%": [-1.5, 0.0, 1.5], "pressure_GPa": [2.58, 0.0, -2.42], "lowest_form": {"change_in_formation_energy_meV": [585, 0, -569], "mean_distance_from_Ge_to_its_3_nearest_O_Å": [2.068, 2.078, 2.089]}, "saddle": {"change_in_formation_energy_meV": [609, 0, -592], "mean_distance_from_Ge_to_its_2_nearest_O_Å": [1.987, 1.995, 2.004]}, "barrier_eV": [0.416, 0.392, 0.369]}, "biaxial_strain_on_(0 0 1)_unless_another_is_named": {"strain_%": [-2.0, -1.0, 0.0, 1.0, 2.0], "stress_GPa": [-7.88, -3.7, 0.0, 3.26, 6.12], "volume_change_per_unit_strain": 1.39, "lowest_form": {"change_in_formation_energy_meV": [926, 502, 0, -570, -1182], "mean_distance_from_Ge_to_its_3_nearest_O_Å": [2.061, 2.069, 2.078, 2.095, 2.115]}, "saddle": {"plane": ["(0 0 1)", "(0 0 1)", null, "(1 0 0)", "(1 0 0)"], "change_in_formation_energy_meV": [834, 456, 0, -695, -1373], "mean_distance_from_Ge_to_its_2_nearest_O_Å": [1.994, 1.994, 1.995, 2.017, 2.04]}, "barrier_eV": [0.3, 0.347, 0.392, 0.267, 0.201]}, "uniaxial_stress_along_[1 1 0]_unless_another_is_named": {"strain_%": [-1.0, 0.0, 1.0], "stress_GPa": [-3.4, 0.0, 3.19], "volume_change_per_unit_strain": 0.66, "lowest_form": {"direction": ["[1 -1 0]", null, "[1 1 0]"], "change_in_formation_energy_meV": [182, 0, -332], "mean_distance_from_Ge_to_its_3_nearest_O_Å": [2.071, 2.078, 2.087]}, "saddle": {"direction": ["[1 -1 0]", null, "[0 1 -1]"], "change_in_formation_energy_meV": [128, 0, -367], "mean_distance_from_Ge_to_its_2_nearest_O_Å": [1.995, 1.995, 2.001]}, "barrier_eV": [0.339, 0.392, 0.357]}}, "run_times": ["r²SCAN relaxation and search for lower states of the perfect supercell, in the DFT code (160 atoms): 104 s on 8 vCPUs (AMD EPYC).", "r²SCAN relaxation and search for lower states, in the DFT code (161 atoms): 124 s on 8 vCPUs (AMD EPYC).", "r²SCAN relaxations and searches for lower states under strain of the perfect supercell, in the DFT code, 6 runs (160 atoms): 143 to 279 s each on 8 vCPUs (AMD EPYC).", "r²SCAN relaxations and searches for lower states under strain, in the DFT code (161 atoms): 1,520 s on 8 vCPUs (AMD EPYC).", "r²SCAN saddle search and search for lower states, in the DFT code (161 atoms): 560 s on 8 vCPUs (AMD EPYC).", "r²SCAN saddle searches and searches for lower states under strain, in the DFT code (161 atoms): 4,121 s on 8 vCPUs (Intel Xeon).", "HSE06 relaxation and search for lower states of the perfect supercell, in the DFT code (160 atoms): 27 s on one H100.", "HSE06 relaxation and search for lower states, in the DFT code (161 atoms): 27 s on one H100.", "HSE06 saddle search and search for lower states, in the DFT code (161 atoms): 28 s on one H100.", "PBEsol relaxation and search for lower states of the perfect supercell, in the DFT code (160 atoms): 60 s on 8 vCPUs (AMD EPYC).", "PBEsol relaxation and search for lower states, in the DFT code (161 atoms): 98 s on 8 vCPUs (AMD EPYC 9755).", "PBEsol saddle search and search for lower states, in the DFT code (161 atoms): 143 s on 8 vCPUs (AMD EPYC)."]}